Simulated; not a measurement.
{"material": "amorphous SiO₂/largely crystalline HfO₂ with an oxide layer of 75% Nd and 25% Sm", "family": "dipole layers between amorphous silica and largely crystalline hafnia", "design": {"dopant": "Sm", "codopant": "Nd", "share": 75}, "added_cations_1e14_per_cm2": {"Nd": 5.44, "Sm": 1.81}, "method": "Learned potentials made this structure. NEP89 quenched the two films, and PET-MAD relaxed them, and then, with every mass set to 25 u, melted the middle of the stack at 5000 K, held it at 3200 K for 4.5 ps, cooled it to 1400 K in 9 ps and then to 100 K, and relaxed it. r²SCAN in our DFT code at 500 eV (PAW, Γ point, dipole correction) then relaxed it for up to 12 steps, towards 0.12 eV/Å. Atoms tagged 0 stayed where the potentials put them, and those tagged 2 moved as one body. The undoped stacks' and crystalline oxides' values were calculated beforehand in our DFT code, with the same PAW files. A threshold shift is the vacuum step of a blank, which is the same stack with a layer of HfO₂, less this stack's. The learned potential is poor for open 4f shells, so it melted La in place of Nd, and only the DFT relaxation tells the two apart. There Nd is trivalent, with its 4f electrons held in the core, so their levels are left out of the gap. The learned potential is poor for open 4f shells, so it melted Y in place of Sm, and only the DFT relaxation tells the two apart. There Sm is trivalent, with its 4f electrons held in the core, so their levels are left out of the gap.", "check_against_measurements": "This method missed its check: for six elements, differences between mean shifts were 0.32 V off, where 0.25 was allowed and predicting no change gives 0.44. That supports a large change's direction, and not its size. The other quantities are unchecked. No measured shift was compared for Nd. No measured shift was compared for Sm.", "limits": "There is no silicon channel, gate metal or fixed charge, and the layer was put at the interface by hand. The potentials have no explicit long-range electrostatics. PET-MAD's energies favour large dipoles more than r²SCAN's do, so it probably exaggerates differences between layers. The slab's free faces can set its gap. The melt's height is fixed by an assumed volume for each oxide, which the added thickness mostly repeats.", "note": "This is one small glass. Its step scatters from glass to glass by 0.6 to 1.2 V, depending on the layer, so only the mean of many is a prediction. A state's shares are as our DFT code divides it among the atoms, and another division would give other shares.", "caution": "Some of these results are doubtful; see the notes after them.", "zero_of_the_shifts": "The blank only adds HfO₂ to HfO₂, which should shift nothing, yet its vacuum step lies 0.26 ± 0.05 V from that of the stack with no layer, for an unknown cause. So the zero of these shifts is unsure by about that much, and those from the blank were mostly more negative than the measured ones.", "threshold_shift_of_all_cells_V": {"mean": -0.48, "standard_error": 0.07, "cells": 128, "mean_from_the_stack_with_no_layer": -0.215}, "r2SCAN": {"vacuum_step_hafnia_less_silica_eV": -1.043, "slab_gap_eV": 4.002, "highest_filled_state_shares": {"Si": 0.0, "O": 0.94, "Hf": 0.03, "Nd": 0.02, "Sm": 0.0}, "lowest_empty_state_shares": {"Si": 0.04, "O": 0.44, "Hf": 0.02, "Nd": 0.48, "Sm": 0.01}, "threshold_shift_V": -0.198, "largest_force_left_eV_per_angstrom": 0.641, "dopants": {"Nd": {"effective_coordination_number": 5.21, "oxygen_bond_angstrom": 2.378, "share_of_its_oxygens_on_Si": 0.54, "share_of_its_oxygens_on_Hf": 0.46}, "Sm": {"effective_coordination_number": 4.45, "oxygen_bond_angstrom": 2.308, "share_of_its_oxygens_on_Si": 0.73, "share_of_its_oxygens_on_Hf": 0.36}}, "Si_O_Si_bridges": 40, "oxygens_on_one_Si": 16, "O_O_bonds": 0}, "structure_from_the_learned_potentials": {"cell_angstrom": [10.5, 10.5, 29.0], "elements": "Si Si O O O O Si Si O Si Si Si O O Si O O O O O Si Si Si O Si Si O O Si Si O Si O O O O O Si Si O O O O O O O O O O O Si O Si O O O Si O O O Si O O O O O O O O Si Si O O O O O Hf Hf Hf O O O Hf O O O O O Hf O Hf O Hf O O O O Hf O O Hf O Hf Hf Hf O O Hf Hf O Hf O O O O O Hf O O O O O Hf Hf Hf O Hf O Hf O O O O O O Hf O O O O O Hf O Hf O O O O Nd O O Nd O Sm O O Nd Nd O O O Nd Sm Nd", "tags": "11101110100010000010101010011111000100001110011001001010010111100110010111211111121212222121212112221222111211222212111221212112221111222222112111111111111111111111", "positions_angstrom": [[1.77, 3.842, 12.167], [8.021, 1.169, 9.01], [2.427, 5.844, 9.419], [2.651, 1.291, 7.016], [8.523, 2.064, 12.76], [7.345, 7.471, 12.595], [4.148, 8.922, 12.096], [8.625, 1.405, 5.907], [0.429, 7.937, 11.9], [2.862, 2.906, 6.947], [1.826, 6.92, 8.3], [10.411, 3.842, 5.857], [4.251, 7.713, 13.138], [6.499, 3.457, 7.18], [7.624, 4.631, 7.224], [4.256, 3.054, 6.025], [7.015, 5.874, 6.4], [8.949, 10.359, 5.484], [3.581, 10.305, 12.698], [7.37, 8.236, 5.359], [7.298, 0.958, 12.988], [3.783, 0.12, 7.054], [3.478, 4.588, 9.612], [3.461, 9.398, 6.023], [7.13, 8.702, 11.62], [7.291, 8.768, 8.565], [8.755, 1.414, 7.55], [1.101, 5.311, 12.157], [9.098, 3.767, 15.653], [6.829, 4.083, 9.845], [6.972, 0.688, 14.535], [3.459, 7.294, 14.5], [2.096, 7.242, 5.154], [6.136, 8.044, 7.675], [7.091, 1.838, 5.421], [2.837, 3.751, 10.894], [9.135, 4.276, 6.77], [0.604, 6.722, 5.641], [6.324, 7.329, 6.211], [3.176, 3.6, 8.405], [10.457, 0.638, 13.72], [0.532, 2.726, 12.056], [9.191, 0.814, 10.027], [7.843, 4.937, 8.788], [9.776, 2.42, 5.275], [7.598, 8.24, 10.088], [1.515, 8.387, 8.952], [1.421, 3.504, 6.44], [3.222, 7.095, 7.476], [7.843, 4.372, 14.802], [3.409, 7.758, 5.998], [8.639, 8.682, 7.606], [0.725, 6.746, 12.898], [4.869, 7.239, 5.49], [3.355, 8.475, 10.739], [10.0, 7.893, 5.376], [8.78, 8.806, 5.957], [2.028, 0.191, 10.303], [7.026, 10.352, 8.813], [7.052, 2.454, 9.521], [10.061, 2.125, 13.252], [2.673, 3.405, 13.398], [6.026, 2.708, 16.714], [5.224, 0.85, 6.829], [3.758, 9.966, 8.515], [7.285, 4.48, 11.305], [5.133, 4.516, 9.766], [0.204, 5.249, 5.02], [0.657, 6.54, 7.258], [2.654, 9.392, 9.6], [5.748, 2.313, 6.308], [5.996, 1.559, 12.245], [1.46, 4.082, 18.32], [6.32, 2.419, 20.19], [8.017, 2.515, 23.974], [8.496, 0.56, 18.835], [7.582, 6.308, 18.769], [5.036, 4.309, 19.752], [4.783, 7.841, 19.898], [3.001, 2.55, 16.347], [6.324, 6.052, 20.363], [2.768, 6.02, 23.968], [10.417, 7.699, 19.883], [10.459, 2.518, 23.917], [0.608, 1.074, 17.966], [8.019, 6.014, 23.969], [2.761, 9.519, 23.972], [10.413, 7.77, 21.96], [9.164, 7.767, 23.547], [0.927, 7.812, 18.249], [6.577, 9.515, 22.447], [1.116, 2.391, 20.3], [9.165, 0.764, 23.549], [1.198, 6.021, 20.284], [7.69, 4.262, 22.158], [3.516, 7.731, 18.297], [6.131, 7.8, 18.342], [3.911, 0.766, 23.547], [5.163, 0.765, 21.962], [7.692, 0.762, 22.161], [2.362, 2.125, 18.146], [5.164, 7.764, 21.96], [3.911, 7.768, 23.544], [3.914, 4.267, 23.549], [10.23, 0.918, 19.791], [6.017, 0.548, 18.071], [4.112, 4.799, 17.961], [1.328, 6.02, 22.441], [7.359, 9.45, 18.274], [6.762, 4.386, 18.518], [6.577, 6.014, 22.446], [7.691, 7.766, 22.159], [5.163, 4.265, 21.964], [10.415, 0.766, 21.961], [0.576, 9.605, 20.272], [10.46, 6.019, 23.914], [2.498, 5.993, 18.504], [3.764, 9.563, 20.18], [3.858, 2.422, 19.503], [2.441, 7.77, 22.153], [2.442, 0.769, 22.156], [6.355, 9.571, 20.29], [6.576, 2.512, 22.447], [7.37, 2.35, 18.331], [1.325, 9.519, 22.442], [8.621, 8.148, 19.18], [4.887, 0.614, 19.87], [10.455, 9.519, 23.916], [1.328, 2.518, 22.444], [2.766, 2.519, 23.973], [9.126, 2.865, 19.471], [7.759, 6.339, 16.813], [9.383, 5.776, 19.413], [10.085, 4.832, 16.323], [5.202, 9.515, 23.915], [9.164, 4.263, 23.544], [5.208, 2.515, 23.921], [5.21, 6.019, 23.92], [8.013, 9.515, 23.98], [2.442, 4.268, 22.158], [3.843, 5.968, 20.154], [0.058, 4.179, 19.812], [10.414, 4.264, 21.959], [2.377, 8.956, 17.132], [7.906, 10.054, 12.214], [9.929, 6.38, 13.816], [3.236, 0.229, 17.662], [1.916, 6.99, 13.989], [4.959, 1.017, 15.848], [8.728, 2.518, 16.645], [4.101, 5.895, 14.988], [4.066, 1.497, 11.322], [10.2, 3.1, 14.555], [8.077, 5.54, 12.914], [8.422, 9.378, 16.591], [0.722, 9.297, 16.043], [5.844, 4.98, 16.238], [1.946, 4.426, 15.461], [5.616, 9.248, 11.485], [1.901, 6.364, 16.591], [3.529, 8.558, 15.528], [10.46, 10.12, 11.406], [9.817, 0.422, 16.047], [9.95, 7.222, 16.185]]}, "structure_after_r2SCAN": {"cell_angstrom": [10.5, 10.5, 29.0], "elements": "Si Si O O O O Si Si O Si Si Si O O Si O O O O O Si Si Si O Si Si O O Si Si O Si O O O O O Si Si O O O O O O O O O O O Si O Si O O O Si O O O Si O O O O O O O O Si Si O O O O O Hf Hf Hf O O O Hf O O O O O Hf O Hf O Hf O O O O Hf O O Hf O Hf Hf Hf O O Hf Hf O Hf O O O O O Hf O O O O O Hf Hf Hf O Hf O Hf O O O O O O Hf O O O O O Hf O Hf O O O O Nd O O Nd O Sm O O Nd Nd O O O Nd Sm Nd", "tags": "11101110100010000010101010011111000100001110011001001010010111100110010111211111121212222121212112221222111211222212111221212112221111222222112111111111111111111111", "positions_angstrom": [[1.639, 3.663, 12.032], [8.05, 1.144, 9.022], [2.416, 5.828, 9.402], [2.651, 1.291, 7.016], [8.519, 1.808, 12.73], [7.595, 7.218, 12.453], [4.271, 8.563, 12.029], [8.625, 1.405, 5.907], [0.871, 7.719, 11.848], [2.862, 2.906, 6.947], [1.826, 6.92, 8.3], [10.411, 3.842, 5.857], [4.439, 7.171, 12.831], [6.499, 3.457, 7.18], [7.624, 4.631, 7.224], [4.256, 3.054, 6.025], [7.015, 5.874, 6.4], [8.949, 10.359, 5.484], [3.633, 9.79, 12.862], [7.37, 8.236, 5.359], [7.437, 0.636, 13.127], [3.783, 0.12, 7.054], [3.487, 4.574, 9.613], [3.461, 9.398, 6.023], [7.238, 8.49, 11.592], [7.291, 8.768, 8.565], [8.755, 1.414, 7.55], [0.794, 5.037, 12.228], [9.475, 3.379, 15.472], [6.818, 4.05, 9.83], [7.562, 0.239, 14.679], [3.816, 6.748, 14.275], [2.096, 7.242, 5.154], [6.136, 8.044, 7.675], [7.091, 1.838, 5.421], [2.811, 3.761, 10.885], [9.135, 4.276, 6.77], [0.604, 6.722, 5.641], [6.324, 7.329, 6.211], [3.176, 3.6, 8.405], [10.629, 0.245, 13.162], [0.436, 2.57, 11.781], [9.225, 0.709, 9.997], [7.843, 4.937, 8.788], [9.776, 2.42, 5.275], [7.721, 8.188, 10.032], [1.535, 8.4, 8.981], [1.421, 3.504, 6.44], [3.222, 7.095, 7.476], [8.2, 4.002, 14.673], [3.409, 7.758, 5.998], [8.639, 8.682, 7.606], [0.933, 6.572, 12.92], [4.869, 7.239, 5.49], [3.538, 8.314, 10.599], [10.0, 7.893, 5.376], [8.78, 8.806, 5.957], [2.153, 0.048, 10.5], [7.026, 10.352, 8.813], [7.094, 2.43, 9.508], [10.123, 1.756, 12.96], [2.536, 3.035, 13.223], [6.431, 2.344, 16.591], [5.224, 0.85, 6.829], [3.758, 9.966, 8.515], [7.283, 4.373, 11.3], [5.14, 4.534, 9.742], [0.204, 5.249, 5.02], [0.657, 6.54, 7.258], [2.764, 9.334, 9.633], [5.748, 2.313, 6.308], [5.916, 1.191, 12.897], [1.861, 3.7, 18.079], [6.682, 2.084, 20.063], [8.379, 2.168, 23.824], [8.889, 0.2, 18.688], [7.967, 5.929, 18.623], [5.434, 3.952, 19.6], [5.139, 7.514, 19.746], [3.458, 2.212, 16.096], [6.714, 5.674, 20.219], [3.129, 5.673, 23.817], [10.81, 7.36, 19.712], [10.821, 2.171, 23.767], [1.001, 0.716, 17.793], [8.381, 5.667, 23.819], [3.122, 9.172, 23.821], [10.774, 7.424, 21.81], [9.526, 7.42, 23.396], [1.192, 7.599, 18.029], [6.939, 9.168, 22.296], [1.506, 2.052, 20.143], [9.526, 0.417, 23.399], [1.577, 5.673, 20.109], [8.052, 3.914, 22.007], [3.804, 7.417, 18.212], [6.494, 7.432, 18.208], [4.273, 0.419, 23.397], [5.525, 0.418, 21.812], [8.054, 0.416, 22.01], [2.772, 1.697, 17.868], [5.525, 7.417, 21.81], [4.273, 7.421, 23.394], [4.275, 3.92, 23.398], [10.642, 0.571, 19.619], [6.405, 0.17, 17.93], [4.527, 4.47, 17.793], [1.689, 5.673, 22.29], [7.743, 9.066, 18.196], [7.136, 4.018, 18.38], [6.939, 5.667, 22.295], [8.053, 7.419, 22.008], [5.525, 3.918, 21.814], [10.776, 0.419, 21.811], [0.962, 9.256, 20.138], [10.822, 5.672, 23.764], [2.926, 5.618, 18.368], [4.144, 9.264, 19.994], [4.239, 2.026, 19.242], [2.803, 7.423, 22.002], [2.804, 0.422, 22.005], [6.724, 9.214, 20.156], [6.938, 2.165, 22.297], [7.775, 1.992, 18.199], [1.686, 9.172, 22.291], [8.946, 7.752, 19.182], [5.296, 0.286, 19.749], [10.817, 9.172, 23.766], [1.69, 2.171, 22.293], [3.128, 2.172, 23.822], [9.51, 2.517, 19.365], [8.09, 5.917, 16.669], [9.851, 5.41, 19.02], [10.552, 4.481, 15.908], [5.564, 9.168, 23.764], [9.526, 3.916, 23.394], [5.57, 2.168, 23.77], [5.572, 5.672, 23.77], [8.374, 9.168, 23.829], [2.804, 3.921, 22.007], [4.229, 5.604, 20.014], [0.466, 3.817, 19.618], [10.776, 3.917, 21.808], [2.718, 8.485, 16.805], [7.988, 9.845, 12.178], [10.136, 6.569, 13.858], [3.589, -0.186, 17.259], [2.258, 6.329, 13.844], [5.362, 0.633, 15.773], [9.121, 2.274, 16.611], [4.477, 5.364, 14.794], [3.807, 1.291, 12.029], [10.4, 2.453, 14.421], [8.493, 5.274, 12.786], [8.816, 8.853, 16.549], [1.078, 8.909, 15.715], [6.268, 4.558, 16.104], [2.335, 4.108, 15.392], [5.73, 9.019, 11.517], [2.309, 6.105, 16.477], [3.947, 8.015, 15.279], [10.49, 9.726, 11.101], [10.035, 0.016, 15.742], [10.26, 6.859, 16.166]]}, "notes_on_the_results": {"known_limit": "Where our DFT code holds a lanthanide's 4f shell in the core, it uses pslibrary's PAW files with an added f projector. That projector was set by agreement with VASP, so a repeat in VASP isn't wholly independent. "}, "run_times": ["melt and quench of 2 cells with the learned potential PET-MAD, 64 runs (164 atoms): 2,916 to 4,838 s each on 4 vCPUs (AMD EPYC, Intel Xeon).", "r²SCAN relaxation in our DFT code, 128 runs (164 atoms): 154 to 1,115 s each on 16 vCPUs (AMD EPYC, Intel Xeon).", "HSE06 single point in our DFT code, 4 runs (164 atoms): 474 to 1,267 s each on 16 vCPUs (AMD EPYC, Intel Xeon)."]}